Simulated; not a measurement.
{"formula": "HgS", "space_group": "P3_221", "property": "a calculation that gave no result", "of": {"calculation": "a search for hops in a learned potential", "settings": {"ion": "S", "by": "interstitial"}}, "method": {"name": "a search for hops in a learned potential, for the crystal as relaxed in r²SCAN+rVV10", "program": "UPET 0.3.1, and the DFT code"}, "notes": ["The remaining notes are on the crystal's structure and ground state.", "The gap in r²SCAN+rVV10 is typically 20 to 30% too narrow, by our tests."], "structure": {"cell": {"a": 4.161, "c": 9.534}, "sites": [["Hg", "3a", 0.2768, 0, "2/3"], ["S", "3b", 0.5076, 0, "1/6"]], "relaxed_in": "r²SCAN+rVV10", "starting_structure": "a measured one from the Crystallography Open Database"}, "ground_state": {"method": "r²SCAN+rVV10", "program": "dft", "energy_above_hull_meV_per_atom": 0, "magnetic_order": "none"}, "notes_on_the_results": {"notes": ["No barrier is given for interstitial S, since the search in the learned potential failed to reach the saddle of a hop that may decide the barrier, and a second search, in PET-OMat, gave no sound path either. So DFT had no sound path to calculate. The search ran in the learned potential PET-MAD, in a supercell of 54 atoms that repeats every 12.0 Å, with the crystal's lattice held. The interstitial and its saddles were then relaxed again in a cell of 324 atoms (20.4 Å), whose energies are given. The potential has no notion of charge. The interstitial can rest in several forms. Form A is a pair of S atoms 2.00 Å apart that share one S site. Form B, which is 0.01 eV lower, is a pair of S atoms 2.04 Å apart that share one S site. Form C, which is 0.23 eV higher, is at (0.33, 0.18, 0.11), with 3 Hg at 2.66 to 2.76 Å and 1 S at 2.01 Å. Energies are counted from the interstitial's lowest form. The interstitial's lowest hops are one from form B to form B, in which 2 atoms move together, by 0.89 and 0.89 Å, with its saddle at 0.05 eV; one from form B to form A, in which 2 atoms move together, by 1.73 and 1.13 Å, at 0.34 eV; one from form B to form C, in which 2 atoms move together, by 1.28 and 1.19 Å, at 0.46 eV; one from form A to form C, in which 2 atoms move together, by 1.23 and 1.01 Å, at 0.65 eV; one from form B to form B, in which 3 atoms move together, by 2.47, 0.79 and 0.79 Å, at 0.68 eV. Of 36 candidate hops, 16 were followed to a saddle, and 3 of those proved to be several hops in a row. As the potential relaxes them, without DFT, the hops that it followed to a saddle cross the crystal in the ab plane at 0.68 eV, which is at best an upper limit. That figure doesn't count as a value. Halfway along, and roughly relaxed by the potential in the smaller cell, one hop whose saddle wasn't reached lies at 0.17 eV. The search broke down there, so that is no result. Its band had its highest image at 9.34 eV when given up, which is no result either. The search was then repeated with PET-OMat as the potential. As the potential relaxes them, without DFT, the hops that it followed to a saddle cross the crystal in the ab plane at 0.59 eV, which is at best an upper limit. That figure doesn't count as a value. Halfway along, and roughly relaxed by the potential in the smaller cell, 2 hops whose saddles weren't reached lie at 0.28 eV and 0.43 eV. The search broke down there, so that is no result. Their bands had their highest images at 12.67 eV and 8.79 eV when given up, which is no result either. Every barrier, place, length and energy here, but the perfect crystal's, comes from structures that the learned potential relaxed and DFT didn't. Fixed settings of the search for hops, unless a run says otherwise: BFGS relaxes the defect's forms to 0.015 eV/Å or for 150 steps, whichever comes first. A band starts with 5 to 9 images between its ends, and has springs of 1 eV/Å² and the improved tangent. FIRE moves it to 0.3 eV/Å or for 25 steps, and then, with its top image climbing and looser limits for the others, to 0.04 eV/Å or for 80 steps. A band that passes a resting place is split there. A top image that hasn't settled is then moved on its own, by BFGS. A hop is given up if its ends relax to other places, if over 0.12 eV/Å is left on its top image, or if an atom jumps over 2.2 Å between images. In a larger cell BFGS relaxes each form and saddle to 0.01 eV/Å or for 110 steps, with a saddle kept from moving along its band. Any band still running 120 minutes into the search is stopped, and so is any relaxation at 180 minutes. Within one search, any second potential only recalculates the energies, with no atom moved, and its figures aren't given here."]}, "run_times": {"this_calculation": ["The learned potential PET-MAD, relaxations and nudged elastic bands for an interstitial's hops (55 atoms, at least 16 paths, minima and saddles relaxed again with 325 atoms): 43 min on 16 vCPUs (Intel Xeon).", "The learned potential PET-OMat, relaxations and nudged elastic bands for an interstitial's hops (55 atoms, at least 8 paths, minima and saddles relaxed again with 325 atoms): 23 min on 16 vCPUs (Intel Xeon).", "Together these used 18 vCPU-hours."]}}